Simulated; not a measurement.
{"formula": "C16H12O2", "space_group": "P2_1", "property": "band gap", "method": {"name": "HSE06, without phonons or spin–orbit coupling, but for the values that name the coupling", "program": "dft", "known_error": ""}, "notes": ["HSE06's band edges were sought on its k-mesh, at points where the ground state's bands lie at or near their edges, and where its own levels pointed to a narrower gap. So a place that symmetry doesn't fix is usually taken from those bands, and is only rough.", "Coordinates of k are in the reciprocal axes of the conventional cell."], "values": {"band_gap_eV": 3.36, "gap_type": "indirect", "valence_top_at": "zone-boundary point k = (0, 0, 0.5)", "conduction_bottom_at": "near k = (0.47, 0.43, −0.02)", "least_direct_gap_eV": 3.4, "least_direct_gap_at": "near k = (0.47, 0.43, −0.13)", "band_gap_with_spin_orbit_eV": 3.36}, "structure": {"cell": {"a": 8.292, "b": 5.852, "c": 11.686, "beta": 97.12}, "sites": [["C", "2a", 0.0136, 0, 0.1998], ["C", "2a", 0.0149, 0.1434, 0.9071], ["C", "2a", 0.0821, 0.81, 0.1535], ["C", "2a", 0.1408, 0.3106, 0.5337], ["C", "2a", 0.1545, 0.5172, 0.8153], ["C", "2a", 0.1833, 0.1631, 0.9242], ["C", "2a", 0.252, 0.3519, 0.8764], ["C", "2a", 0.257, 0.693, 0.77], ["C", "2a", 0.2506, 0.2613, 0.4441], ["C", "2a", 0.2684, 0.4233, 0.3588], ["C", "2a", 0.3353, 0.0554, 0.4414], ["C", "2a", 0.366, 0.3804, 0.2731], ["C", "2a", 0.4248, 0.4089, 0.875], ["C", "2a", 0.4345, 0.6421, 0.8173], ["C", "2a", 0.4339, 0.012, 0.3557], ["C", "2a", 0.4497, 0.174, 0.2702], ["H", "2a", 0.0431, 0.4965, 0.059], ["H", "2a", 0.0134, 0.3051, 0.4954], ["H", "2a", 0.088, 0.1295, 0.2469], ["H", "2a", 0.1573, 0.1881, 0.6044], ["H", "2a", 0.1621, 0.4831, 0.5678], ["H", "2a", 0.213, 0.7924, 0.1629], ["H", "2a", 0.2038, 0.5846, 0.3597], ["H", "2a", 0.2589, 0.0355, 0.9724], ["H", "2a", 0.3256, 0.9286, 0.5082], ["H", "2a", 0.3797, 0.5081, 0.2077], ["H", "2a", 0.4652, 0.7629, 0.8888], ["H", "2a", 0.4994, 0.851, 0.3566], ["O", "2a", 0.211, 0.8479, 0.7054], ["O", "2a", 0.46, 0.7912, 0.0862]], "relaxed_in": "r²SCAN+rVV10", "starting_structure": "a measured one from the Crystallography Open Database"}, "ground_state": {"method": "r²SCAN+rVV10", "program": "dft", "energy_above_hull_meV_per_atom": 189, "band_gap_eV": 2.44, "magnetic_order": "none"}, "notes_on_the_results": {"notes": ["Spin–orbit coupling doesn't change the gap in r²SCAN on this structure, and so is taken not to change HSE06's.", "The remaining notes are on the crystal's structure and ground state.", "Its volume ends 7% smaller than in the measured structure from which it began. The calculation leaves out thermal and zero-point expansion."]}, "run_times": {"this_property": ["HSE06 single point with band energies (60 atoms, 18 k-points, bands at 8 k-points): 28 s on 32 vCPUs (AMD EPYC).", "r²SCAN single point, 2 runs (60 atoms): 10 s (18 k-points) and 44 s (80 k-points) on 16 vCPUs (Intel Xeon).", "r²SCAN single point with band energies, 3 runs (60 atoms, 18 k-points): from 14 s (bands at 14 k-points) to 33 s (bands at 89 k-points) on 16 vCPUs (Intel Xeon), summing to 77 s.", "r²SCAN+SOC single point with band energies (60 atoms, 18 k-points, with a search for the band edges over many further k-points): 2.5 min on 16 vCPUs (Intel Xeon).", "Together these used 89 vCPU-minutes.", "Of these, the runs added for a study of the band edges with spin–orbit coupling (methods run: r²SCAN, r²SCAN+SOC) used 74 vCPU-minutes.", "A calculation may also rest on runs that weren't added for it."]}}